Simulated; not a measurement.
{"formula": "Sr3MgGa2", "space_group": "P4/mmm", "property": "optical response and colour of a metal", "method": {"name": "r²SCAN", "program": "dft", "known_error": "In our tests on 21 metals, its reflectance near 633 nm missed the measured one by 4 percentage points in the median, but by 19 to 28 in copper, TiN and AuAl₂, and in an earlier test by 38 in VN."}, "notes": ["The spectrum is that of independent particles, without local fields or spin–orbit coupling. The free electrons' damping isn't calculated, but taken as 0.1 eV. The transitions between bands are smeared by 0.1 eV, and their lifetimes, which would smooth peaks and dips, are left out.", "A reflectance is a flat surface's at normal incidence, and the colour is that of its mirror reflection in daylight. They and ε are means over polarisations. The film is free-standing and has that mean ε, and the sunlight is AM1.5G. The sphere is far smaller than the wavelength, and a value for a range is a mean over photon energy.", "The lowest plasmon is taken as the first energy at which ε₁ rises through zero with an ε₂ under 2, or under 5 if that zero is sharp. The strongest peak of energy loss can lie far higher. Over 8 eV ε₁ often grazes zero, so the plasmon can be many eV wide, and another zero could have counted. Its energy hasn't been tested against measurement."], "structure": {"cell": {"a": 3.921, "c": 12.303}, "sites": [["Sr", "1a", 0, 0, 0], ["Sr", "2g", 0, 0, 0.3064], ["Mg", "1d", 0.5, 0.5, 0.5], ["Ga", "2h", 0.5, 0.5, 0.1568]], "relaxed_in": "r²SCAN", "starting_structure": "a calculated one from the Alexandria database"}, "values": {"unscreened_plasma_energy_of_free_electrons_eV": 4.37, "least_unscreened_plasma_energy_over_polarisations_eV": 3.8, "polarisation_of_plasmon_and_onset": "across c", "lowest_plasmon_eV": 10.27, "interband_onset_eV": null, "reflectance_percent": {"450 nm": 57, "550 nm": 65, "633 nm": 66, "650 nm": 66}, "permittivity_at_633_nm": {"ε1": -9.4, "ε2": 11}, "interband_ε2": {"0.5 eV": 47, "0.75 eV": 51, "1 eV": 30, "1.25 eV": 17, "1.5 eV": 15, "2 eV": 11, "3 eV": 5.2, "5 eV": 3.6}, "plasmonic_quality_−ε1/ε2_at_633_nm": 0.82, "colour_CIELAB": {"L*": 84, "a*": -1, "b*": 6, "C*": 6}, "sunlight_absorbed_by_an_opaque_piece_percent": 32, "daylight_through_a_10_nm_film_percent": 40, "width_of_hyperbolic_range_eV": 0.0, "absorption_of_a_small_sphere_in_water_um2_per_um3": {"400 to 700 nm": 34, "700 to 1350 nm": 5.8}, "mean_interband_ε2_from_800_to_2500_nm": 32}, "ground_state": {"method": "r²SCAN", "program": "dft", "energy_above_hull_meV_per_atom": 89, "magnetic_order": "none"}, "notes_on_the_results": {"notes": ["The free electrons' plasma energy is 4.37 eV (4.6 across c and 3.8 along c). The plasmon is given for light polarised across c, where the crystal conducts best. With the transitions between bands, the lowest plasmon lies at 10.27 eV, where that polarisation's ε₁ rises through zero and ε₂, with the free electrons' part, is 0.30.", "For light polarised across c, the ε₂ of the transitions between bands is already over 1 at 0.3 eV, the lowest energy that is looked at, so no onset is given. A clear window, in which it stays under 1 just above the plasmon, is looked for only where the plasmon lies under 5 eV.", "At 633 nm, depending on the polarisation, it reflects 68% across c and 62% along c, a contrast of 5 points by the unrounded values.", "Between 0.5 and 5 eV, a small sphere of it in water absorbs with its most prominent peak at 3.72 eV, where its cross-section for each volume is 108 μm² per μm³ and ε is −3.2 + 2.8i for the polarisation that absorbs most. The sphere's plasmon needs ε₁ near −3.5 and a small ε₂."]}, "run_times": {"this_property": ["r²SCAN single point with independent-particle optics (6 atoms, 324 k-points, 162-point k-mesh for the optics, 102 bands, k·p interpolation between the k-points): 50 s on 4 vCPUs (AMD EPYC)."]}}